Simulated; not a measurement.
{"formula": "CaNi3Zn2", "space_group": "P6/mmm", "property": "plasma frequency and Fermi velocity", "method": {"name": "r²SCAN", "program": "The DFT code and BoltzTraP2 26.3.1", "known_error": "In our tests on 28 metals, its plasma frequencies missed the measured ones by 13% in the median and were mostly too high, most of all in the magnets Fe and FeSn, at 1.7 and 2.6 times the measured."}, "notes": ["BoltzTraP2 interpolated the bands from 3325 irreducible k-points. The sums over the Fermi surface are at 300 K, without spin–orbit coupling. The plasma frequency is Drude's, unscreened. All electrons are taken to have one mean free path λ, which isn't calculated. Correlations that make electrons heavier are left out."], "values": {"plasma_frequency_eV": 4.81, "rms_fermi_velocity_1e5_m_per_s": 4.91, "resistivity_times_mean_free_path_1e-16_ohm_m2": 11.3, "lowest_plasma_frequency_eV": 3.27, "highest_plasma_frequency_eV": 6.92, "resistivity_times_mean_free_path_along_best_axis_1e-16_ohm_m2": 6.6, "resistivity_times_mean_free_path_along_worst_axis_1e-16_ohm_m2": 17.7}, "structure": {"cell": {"a": 5.115, "c": 3.851}, "sites": [["Ca", "1a", 0, 0, 0], ["Ni", "3g", 0.5, 0, 0.5], ["Zn", "2c", "1/3", "2/3", 0]], "relaxed_in": "r²SCAN", "starting_structure": "a calculated one from the Open Quantum Materials Database"}, "ground_state": {"method": "r²SCAN", "program": "dft", "energy_above_hull_meV_per_atom": 0, "magnetic_order": "none"}, "notes_on_the_results": {"notes": ["The plasma frequency is 3.27 eV in the ab plane and 6.92 along c, with a root mean square of 4.81. On their own k-mesh, these sums have 0.53 states per eV and atom at the Fermi level.", "The resistivity times λ is 17.7 × 10⁻¹⁶ Ω m² in the ab plane and 6.60 along c, with a harmonic mean of 11.3."]}, "run_times": {"this_property": ["r²SCAN single point with band energies, 6 runs (6 atoms, 640 k-points): from 12 s (bands at 84 k-points) to 26 s (bands at 320 k-points) on 4 vCPUs (AMD EPYC), summing to 2.0 min.", "r²SCAN single point with band energies, 4 runs (6 atoms, 640 k-points): from 7 s (bands at 481 k-points) to 14 s (bands at 1,260 k-points) on 16 vCPUs (AMD EPYC), summing to 47 s.", "BoltzTraP2, band interpolation and Boltzmann transport, 4 runs (6 atoms): from 6 s (5 bands, 84 irreducible k-points) to 17 s (5 bands, 1,260 irreducible k-points) on 4 vCPUs (AMD EPYC), summing to 36 s.", "BoltzTraP2, band interpolation and Boltzmann transport (6 atoms, 5 bands, 3,325 irreducible k-points): 67 s on 32 vCPUs (Intel Xeon).", "Together these used 59 vCPU-minutes."]}}